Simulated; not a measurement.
{"formula": "SrHfO3", "space_group": "Imma", "property": "Seebeck coefficient against doping and temperature", "of": {"carriers": "electrons"}, "method": {"name": "Boltzmann equation at a constant relaxation time, on r²SCAN's bands with spin–orbit coupling", "program": "The DFT code and BoltzTraP2 26.3.1", "known_error": "In our only tests with gaps over 1 eV in r²SCAN, on three oxides and TiCoSb, whose gaps reach 2.2 eV, it fell short of all 14 measured coefficients, typically by a third."}, "notes": ["BoltzTraP2 interpolated the bands from 266 k-points that symmetry leaves distinct, and misses further points near the edges by about 1 meV.", "Each mass is that of one parabolic band with as many electrons and the same conductivity or Seebeck coefficient.", "The values without an axis are for grains of all orientations side by side.", "While one sign of carrier conducts, the coefficient depends on how the relaxation time changes with energy, and not on its length. The second set of values has scattering in proportion to the density of states, which in doped crystals missed measurements by more, nearly always falling short, and sometimes had the wrong sign.", "Doping only moves the Fermi level in the static crystal's bands, which is crude at 10²¹ per cm³. Phonon drag and polarons are left out, and whether the crystal can be so doped or so heated isn't calculated.", "The remaining notes are on the crystal's structure and ground state.", "The gap in r²SCAN is typically 20 to 30% too narrow, by our tests."], "values": {"net_doping_per_cm3": [1e+18, 1e+19, 1e+20, 1e+21], "seebeck_coefficient_microvolt_per_K": {"300 K": [-451, -257, -97, -41], "600 K": [-551, -354, -176, -82], "900 K": [-624, -427, -242, -119]}, "seebeck_coefficient_with_scattering_by_density_of_states_microvolt_per_K": {"300 K": [-397, -208, -61, -8], "600 K": [-487, -291, -112, -19], "900 K": [-541, -344, -156, -38]}, "seebeck_coefficient_by_axis_microvolt_per_K": {"a": {"300 K": [-451, -258, -97, -36], "600 K": [-549, -352, -172, -74], "900 K": [-616, -419, -233, -109]}, "b": {"300 K": [-445, -251, -95, -57], "600 K": [-561, -366, -198, -110], "900 K": [-663, -467, -287, -155]}, "c": {"300 K": [-452, -258, -98, -38], "600 K": [-550, -354, -174, -77], "900 K": [-620, -423, -237, -113]}}, "conductivity_over_relaxation_time_1e18_per_ohm_m_s": {"300 K": [0.045, 0.45, 4.4, 35], "600 K": [0.043, 0.43, 4.2, 35], "900 K": [0.041, 0.41, 4.0, 35]}, "conductivity_over_relaxation_time_by_axis_1e18_per_ohm_m_s": {"a": {"300 K": [0.065, 0.64, 6.2, 45], "600 K": [0.061, 0.61, 5.9, 45], "900 K": [0.057, 0.56, 5.4, 44]}, "b": {"300 K": [0.015, 0.15, 1.4, 19], "600 K": [0.015, 0.14, 1.4, 19], "900 K": [0.015, 0.15, 1.6, 20]}, "c": {"300 K": [0.056, 0.56, 5.5, 42], "600 K": [0.054, 0.54, 5.2, 42], "900 K": [0.05, 0.5, 4.9, 41]}}, "fermi_level_above_the_conduction_band_bottom_eV": {"300 K": [-0.07, 0.0, 0.1, 0.37], "600 K": [-0.2, -0.08, 0.08, 0.35], "900 K": [-0.35, -0.17, 0.03, 0.33]}, "conductivity_mass_in_electron_masses": {"300 K": [0.62, 0.62, 0.65, 0.79], "600 K": [0.65, 0.65, 0.67, 0.8], "900 K": [0.69, 0.69, 0.71, 0.81]}, "seebeck_mass_in_electron_masses": {"300 K": [0.72, 0.72, 0.75, 1.4], "600 K": [0.78, 0.78, 0.83, 1.4], "900 K": [0.91, 0.92, 0.98, 1.5]}, "highest_power_factor_over_relaxation_time_1e10_W_per_m_K2_s": {"300 K": 5.9, "600 K": 24, "900 K": 50}, "doping_at_that_power_factor_per_cm3": {"300 K": 1e+21, "600 K": 1e+21, "900 K": 1e+21}, "seebeck_coefficient_at_that_power_factor_microvolt_per_K": {"300 K": -41, "600 K": -82, "900 K": -119}, "with_a_coefficient_of_at_least_100_microvolt_per_K": {"highest_power_factor_over_relaxation_time_1e10_W_per_m_K2_s": {"300 K": 4.2, "600 K": 18}, "doping_at_that_power_factor_per_cm3": {"300 K": 6e+19, "600 K": 5e+20}, "seebeck_coefficient_at_that_power_factor_microvolt_per_K": {"300 K": -128, "600 K": -100}}, "gap_of_these_bands_eV": 4.58}, "structure": {"cell": {"a": 5.791, "b": 8.135, "c": 5.809}, "sites": [["Sr", "4e", 0, 0.25, 0.4912], ["Hf", "4a", 0, 0, 0], ["O", "4e", 0, 0.25, 0.9233], ["O", "8g", 0.25, 0.0417, 0.25]], "relaxed_in": "r²SCAN", "starting_structure": "a calculated one from the Materials Project"}, "ground_state": {"method": "r²SCAN", "program": "dft", "energy_above_hull_meV_per_atom": 0, "magnetic_order": "none"}, "notes_on_the_results": {"notes": ["The bands have a gap of 4.58 eV, against a gap of 4.62 eV without spin–orbit coupling.", "Within 0.3 eV of their bottom, the conduction bands have minima at Γ (one valley) and at Γ (one valley, 0.22 eV higher).", "The highest power factor is sought among the dopings of 10¹⁷ to 10²¹ per cm³ that give the coefficient the carriers' own sign, and leave the Fermi level within 0.5 eV of the gap. At 300, 600 and 900 K it is still rising at one of those limits. At 300 and 600 K its coefficient is under 100 μV/K in size, so the carriers' own conduction of heat would leave a poor thermoelectric."]}, "run_times": {"this_property": ["r²SCAN+SOC single point with band energies, 3 runs (10 atoms, 4×4×4 k-mesh): from 12 s (bands at 58 k-points) to 37 s (bands at 176 k-points) on 16 vCPUs, summing to 61 s.", "BoltzTraP2, band interpolation and Boltzmann transport (10 atoms, 12 bands, 266 irreducible k-points): 8 s on 4 vCPUs (AMD EPYC).", "BoltzTraP2, band interpolation and search for valleys (10 atoms, 12 bands, 266 irreducible k-points): 5 s on 4 vCPUs (AMD EPYC).", "Together these used 17 vCPU-minutes."]}}